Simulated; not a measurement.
{"material": "amorphous Zr₅₀Bi₄₀Ti₁₀ oxide", "nominal_atomic_percent": {"Bi": 14.29, "O": 64.29, "Ti": 3.57, "Zr": 17.86}, "how_its_cells_were_made": "The learned potential PET-MAD-S 1.6 cooled 6 melts of about 98 atoms (starting temperature 3900 to 4100 K) at 85 to 260 K/ps, with its pressure corrected to DFT's, to 45% of their starting temperature, and then to 300 K in a few ps. VASP, in r²SCAN+rVV10 without spin, then relaxed each glass's atoms and volume at 0 K. Springs kept the hot anions from pairing. So fast a quench leaves more disorder than a real glass has, and the composition may really crystallise or unmix.", "cell": "Number 6 of 6. One cell's values scatter about the glass's.", "atoms_in_the_cell": {"Bi": 14, "O": 63, "Ti": 3, "Zr": 18}, "structure": {"method": "A learned potential's quench, last relaxed in r²SCAN+rVV10 by our DFT code.", "cubic_cell_side_angstrom": 11.165, "positions_angstrom": {"Bi": [[5.55, 9.93, 10.38], [1.36, 10.84, 10.25], [1.34, 3.0, 4.25], [8.99, 0.1, 10.94], [3.64, 5.4, 6.81], [6.63, 10.7, 6.88], [10.93, 8.28, 1.06], [1.49, 6.93, 4.53], [2.49, 1.91, 7.53], [4.05, 2.03, 1.0], [9.99, 8.35, 8.15], [4.71, 4.26, 3.76], [2.29, 7.48, 9.83], [9.96, 5.08, 2.43]], "O": [[4.47, 3.86, 8.08], [3.43, 2.5, 3.25], [4.53, 10.85, 6.24], [4.86, 0.9, 10.36], [3.24, 2.19, 5.68], [1.16, 6.59, 0.18], [8.18, 0.79, 2.64], [7.08, 0.0, 9.31], [5.61, 3.31, 10.7], [9.38, 10.39, 7.89], [4.19, 7.4, 7.35], [5.66, 9.23, 8.23], [9.16, 7.27, 0.67], [0.35, 0.6, 3.76], [4.57, 0.16, 2.25], [6.46, 8.59, 5.91], [8.05, 7.69, 8.95], [7.49, 3.19, 8.59], [1.46, 3.64, 6.89], [5.81, 2.56, 5.18], [10.49, 2.1, 11.02], [5.76, 1.59, 7.73], [8.37, 3.51, 2.64], [2.72, 5.55, 8.82], [0.6, 7.0, 8.59], [5.98, 2.8, 2.49], [1.99, 1.48, 0.2], [5.99, 6.03, 9.27], [9.74, 4.73, 7.85], [8.97, 1.06, 5.13], [2.92, 10.78, 4.12], [0.86, 3.83, 1.77], [0.55, 6.44, 2.73], [1.05, 0.59, 6.5], [8.06, 9.29, 3.5], [0.3, 4.01, 9.75], [3.87, 6.49, 11.14], [5.81, 5.45, 6.52], [5.17, 8.91, 2.54], [2.39, 4.94, 3.87], [10.08, 1.9, 8.14], [6.33, 0.32, 4.33], [2.71, 4.02, 11.12], [8.12, 6.71, 6.34], [2.35, 9.76, 0.62], [3.14, 7.4, 2.38], [2.88, 10.2, 8.86], [7.9, 2.04, 10.81], [0.15, 6.01, 6.09], [8.03, 3.66, 5.66], [6.57, 5.49, 0.96], [10.5, 9.96, 5.25], [8.59, 4.65, 10.83], [10.08, 10.39, 1.53], [7.14, 10.53, 0.66], [6.32, 7.93, 0.28], [9.07, 6.33, 4.0], [1.99, 9.12, 6.11], [10.52, 4.11, 4.28], [1.26, 9.07, 3.43], [6.1, 6.52, 3.51], [10.92, 9.07, 10.09], [4.24, 4.98, 1.88]], "Ti": [[0.93, 3.02, 0.11], [1.16, 10.33, 4.85], [6.33, 1.73, 9.5]], "Zr": [[3.6, 9.37, 7.21], [4.38, 0.98, 4.43], [7.23, 3.59, 0.94], [6.57, 10.45, 2.58], [7.48, 7.56, 4.46], [7.67, 6.59, 10.71], [2.27, 5.53, 1.56], [10.17, 0.56, 6.71], [9.42, 3.25, 9.48], [0.55, 5.09, 8.04], [6.45, 7.22, 7.58], [5.19, 6.96, 1.69], [4.42, 4.84, 10.03], [7.58, 2.23, 4.06], [9.71, 10.89, 3.48], [9.43, 5.18, 5.76], [6.38, 3.46, 6.96], [3.13, 9.52, 2.47]]}}, "density": {"method": "The volume that VASP's r²SCAN+rVV10 gave after the learned potential's quench.", "known_error": "It was 4% from the measured density (root mean square) in 45 oxide glasses and dense films.", "g_per_cm3": 6.82}, "thermal_conductivity": {"method": "Calculated by the harmonic theory of Allen and Feldman, in r²SCAN+rVV10 without spin, by our plane-wave PAW DFT code. That relaxed the cell's atoms again at its volume, to 0.003 eV/Å, and found its force constants by perturbation theory, at 500 eV and Γ. They were interpolated to 4×4×4 wavevectors, with the long-ranged forces of the Born charges. A mode's diffusivity sums its couplings to the others by the heat flux, and we gave that sum's delta function a Gaussian's standard deviation of 1 meV, which is four spacings of the lower half of the modes. The modes have Bose–Einstein statistics, and the structure is frozen at every temperature. Anharmonicity, the long free paths of sound waves, any electrons' heat and a film's interfaces are left out.", "known_error": "It usually reads low, and it failed its check on films. For about 55 bulk oxide glasses at room temperature, it gave a median 0.8 of the measured value, and 0.65 to 1.1 for eight in ten. About a quarter of those were measured as diffusivities, which we multiplied by our own heat capacities. For 19 oxide and nitride films the median was 0.8 too, but that range was 0.5 to 1.6, and it predicted the changes between one laboratory's films no better than assuming none. In–Zn and In–Ga–Zn oxides read 0.45 to 0.75, and no oxide of Hf or Zr could be checked. Other temperatures are nearly unchecked, and the cold values can be much lower still, as Si₃N₄'s was at 100 K.", "at_300_k_w_per_m_k": 0.811, "along_x_y_and_z_at_300_k_w_per_m_k": [0.846, 0.804, 0.783], "by_temperature_w_per_m_k": {"100 K": 0.395, "150 K": 0.558, "200 K": 0.675, "250 K": 0.755, "300 K": 0.811, "400 K": 0.878, "500 K": 0.915, "600 K": 0.936}}, "dielectric_response": {"method": "Perturbation theory in r²SCAN+rVV10 by our DFT code, on a shifted 2×2×2 mesh, with the ions' part from the harmonic modes at Γ. One soft mode can dominate that part in a cell.", "known_error": "These weren't themselves checked against measurements. In 356 oxide cells both constants were a median 2% above those of a method in VASP, whose static constant erred by about 25% against measured oxides. That one was 1.6 to 1.8 times too high for five of nine films with much La or Zr, and only 0.4 to 0.6 of the four highest measured constants, those of Nb₂O₅, SrTa₂O₆, LaLuO₃ and a bismuth borate.", "electronic_dielectric_constant": 5.13, "static_dielectric_constant": 31.6, "mean_born_charges_e": {"Bi": 4.31, "O": -2.7, "Ti": 5.05, "Zr": 5.27}}, "notes_on_the_results": {"remarks": ["1 of the 6 melts showed Bragg peaks at first, and ended amorphous only when cooled again, faster."]}, "run_times": ["r²SCAN+rVV10 relaxation, perturbation theory with a field and Allen–Feldman sums in our DFT code (98 atoms): 724 s on 16 vCPUs (AMD EPYC)."]}